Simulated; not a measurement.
{"formula": "MgTi4GaC2", "space_group": "P-6m2", "property": "plasma frequency and Fermi velocity", "method": {"name": "r²SCAN", "program": "The DFT code and BoltzTraP2 26.3.1", "known_error": "In our tests on 28 metals, its plasma frequencies missed the measured ones by 13% in the median and were mostly too high, most of all in the magnets Fe and FeSn, at 1.7 and 2.6 times the measured."}, "notes": ["BoltzTraP2 interpolated the bands from 144 irreducible k-points. The sums over the Fermi surface are at 300 K, without spin–orbit coupling. The plasma frequency is Drude's, unscreened. All electrons are taken to have one mean free path λ, which isn't calculated. Correlations that make electrons heavier are left out."], "values": {"plasma_frequency_eV": 3.7, "rms_fermi_velocity_1e5_m_per_s": 4.22, "resistivity_times_mean_free_path_1e-16_ohm_m2": 16.1, "lowest_plasma_frequency_eV": 1.72, "highest_plasma_frequency_eV": 4.37, "resistivity_times_mean_free_path_along_best_axis_1e-16_ohm_m2": 12.1, "resistivity_times_mean_free_path_along_worst_axis_1e-16_ohm_m2": 46.9}, "structure": {"cell": {"a": 3.078, "c": 14.167}, "sites": [["Mg", "1a", 0, 0, 0], ["Ti", "2g", 0, 0, 0.3447], ["Ti", "2h", "1/3", "2/3", 0.1846], ["Ga", "1d", "1/3", "2/3", 0.5], ["C", "2i", "2/3", "1/3", 0.264]], "relaxed_in": "r²SCAN", "starting_structure": "a calculated one from the Open Quantum Materials Database"}, "ground_state": {"method": "r²SCAN", "program": "dft", "energy_above_hull_meV_per_atom": 45, "magnetic_order": "none"}, "notes_on_the_results": {"notes": ["The plasma frequency is 4.37 eV in the ab plane and 1.72 along c, with a root mean square of 3.70. On their own k-mesh, these sums have 0.43 states per eV and atom at the Fermi level.", "The resistivity times λ is 12.1 × 10⁻¹⁶ Ω m² in the ab plane and 46.9 along c, with a harmonic mean of 16.1."]}, "run_times": {"this_property": ["r²SCAN single point with band energies, 2 runs (8 atoms, 507 k-points): 14 s (bands at 81 k-points) and 19 s (bands at 144 k-points) on 4 vCPUs (AMD EPYC).", "r²SCAN single point with band energies (8 atoms, 507 k-points, bands at 320 k-points): 15 s on 16 vCPUs (AMD EPYC).", "BoltzTraP2, band interpolation and Boltzmann transport, 2 runs (8 atoms, 5 bands): 3 s (81 irreducible k-points) and 3 s (144 irreducible k-points) on 4 vCPUs (AMD EPYC).", "Together these used 6.6 vCPU-minutes."]}}